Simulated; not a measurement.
{"formula": "SrIrIn6", "space_group": "Pmma", "property": "Seebeck coefficient against doping and temperature", "of": {"carriers": "holes"}, "method": {"name": "Boltzmann equation at a constant relaxation time, on HSE06's bands with spin–orbit coupling, as our own script fitted them to its levels and r²SCAN's", "program": "The DFT code and BoltzTraP2 26.3.1", "known_error": "In our tests on five undoped semimetals at 300 K, it had the wrong sign in two, and missed the measured coefficients by 8 to 79 μV/K, while it gave another, Fe₂VAl, a false gap of about 1 eV. In later tests with the DFT code on ScAs and WSi₂, whose bands overlap by over 1 eV, it had the right signs, and missed their small coefficients by up to 7 μV/K. Our only test on a doped crystal whose bands overlap by over 0.1 eV in r²SCAN was Cu₃SbSe₄, which is really a semiconductor, and there it missed measured coefficients by up to 370 μV/K."}, "notes": ["Each mass is that of one parabolic band with as many holes and the same conductivity or Seebeck coefficient. Those are of the holes alone, and count the undoped crystal's own among them.", "The values without an axis are for grains of all orientations side by side.", "While one sign of carrier conducts, the coefficient depends on how the relaxation time changes with energy, and not on its length. The second set of values has scattering in proportion to the density of states, which in doped crystals missed measurements by more, nearly always falling short, and sometimes had the wrong sign. Among undoped semimetals it had the measured sign in CoSi, NbP, NbAs, TaAs and ScAs, but on r²SCAN's bands not in Fe₂VAl.", "Doping only moves the Fermi level in the static crystal's bands, which is crude at 10²¹ per cm³. Phonon drag and polarons are left out, and whether the crystal can be so doped or so heated isn't calculated."], "caution": "Some of these results are doubtful; see the notes after them.", "structure": {"cell": {"a": 8.554, "b": 4.376, "c": 10.613}, "sites": [["Sr", "2e", 0.25, 0, 0.2937], ["Ir", "2e", 0.25, 0, 0.8579], ["In", "2a", 0, 0, 0], ["In", "2d", 0, 0.5, 0.5], ["In", "2e", 0.25, 0, 0.6021], ["In", "2f", 0.25, 0.5, 0.0428], ["In", "4j", 0.0612, 0.5, 0.7802]], "relaxed_in": "r²SCAN", "starting_structure": "a calculated one from the Open Quantum Materials Database"}, "values": {"seebeck_coefficient_microvolt_per_K": null}, "ground_state": {"method": "r²SCAN", "program": "dft", "energy_above_hull_meV_per_atom": 0, "magnetic_order": "none"}, "notes_on_the_results": {"notes": ["The interpolation misses further points by about 18 meV, which is more than our check allows. So the figures are only a guide, and aren't counted as this crystal's values.", "The bands are r²SCAN's, corrected by a fit to HSE06's own levels at 60 k-points. Near the edges the fit misses a point that is left out of it by about 29 meV, on average.", "The bands have an overlap of 2.88 eV, against an overlap of 2.62 eV in r²SCAN with spin–orbit coupling. A narrow gap or an overlap can change much with the method, and these results with it. HSE06 was made self-consistent on a thin k-mesh, which can widen a narrow gap by about 0.05 eV.", "Within 0.3 eV of their top, the valence bands have maxima at a point near k = (0.06, 0, 0.5) (2 valleys). Here k is in the reciprocal axes of the conventional cell. Valleys with a barrier of under 15 meV between them count as one.", "BoltzTraP2 interpolated the bands from 667 k-points that symmetry leaves distinct, and misses further points in and around the overlap by about 18 meV.", "If the real crystal has a gap, even HSE06 may leave it too narrow or closed, since the structure was relaxed without one, which can move the bonds that set it.", "The undoped crystal's own electrons and holes change the coefficient by 10 μV/K or more up to 10²¹ per cm³ at 300 K, up to 10²¹ at 600 K and up to 10²¹ at 900 K, and the second set's often at heavier doping and lower temperature too. Those values, of which some even have their sign reversed, hang on the overlap, and on giving electrons and holes the same relaxation time.", "The undoped values hang on the overlap, and the coefficient above all on the assumption that electrons and holes have the same relaxation time. At 300 K the two sets disagree even in its sign, so the bands alone don't settle it.", "The highest power factor is sought among the dopings of 10¹⁷ to 10²¹ per cm³ that give the coefficient the carriers' own sign, and leave the Fermi level within 0.5 eV of the overlap. At 300, 600 and 900 K it is still rising at one of those limits. At 300, 600 and 900 K its coefficient is under 100 μV/K in size, so the carriers' own conduction of heat would leave a poor thermoelectric."]}, "run_times": {"this_property": ["r²SCAN+SOC single point with band energies, 15 runs (16 atoms, 144 k-points): from 39 s (bands at 6 k-points) to 1.7 min (bands at 65 k-points) on 16 vCPUs (AMD EPYC), summing to 19 min.", "Gaussian-process model of a hybrid's correction to the bands, 5 runs: 1 to 2 s each on 4 vCPUs (AMD EPYC), summing to 7 s.", "HSE06+SOC single point with band energies, 5 runs (16 atoms, 8 k-points, light settings): from 82 s to 2.1 min (both of those: bands at 12 k-points) on 32 vCPUs (AMD EPYC), summing to 8.8 min.", "BoltzTraP2, band interpolation and Boltzmann transport (16 atoms, 23 bands, 667 irreducible k-points): 15 s on 4 vCPUs (AMD EPYC).", "BoltzTraP2, band interpolation and search for valleys (16 atoms, 23 bands, 667 irreducible k-points): 7 s on 4 vCPUs (AMD EPYC).", "Together these used 9.7 vCPU-hours."]}}